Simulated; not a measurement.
{"formula": "La2B8O15", "space_group": "P2/c", "property": "spin–orbit splittings at the band edges", "method": {"name": "r²SCAN with spin–orbit coupling", "program": "dft", "known_error": "In our tests on 11 semiconductors with no atom heavier than tellurium, r²SCAN's split-off energies were typically 5% under the measured ones (in Carrier and Wei, arXiv:cond-mat/0403409), while its gaps are usually too narrow, and its spin splittings have had only one test against measurement (Sakano et al., arXiv:1205.3005)."}, "notes": ["The bands, and so the gap, were made self-consistent with spin–orbit coupling, with no atom moved.", "The crystal has an inversion, which with time reversal keeps every level twofold, so no band's spins are split.", "Coordinates of k are in the reciprocal axes of the conventional cell.", "The remaining notes are on the crystal's structure and ground state.", "The gap in r²SCAN is typically 20 to 30% too narrow, by our tests."], "values": {"r²SCAN_gap_without_the_coupling_eV": 5.19, "r²SCAN_gap_with_the_coupling_eV": 5.13, "valence_top_at": "Γ", "conduction_bottom_at": "zone-boundary point k = (0.5, 0, 0)", "valence_spin_splitting_meV": 0, "valence_spin_splitting_coefficient_α_eV_Å": 0, "conduction_spin_splitting_meV": 0, "conduction_spin_splitting_coefficient_α_eV_Å": 0}, "structure": {"cell": {"a": 9.203, "b": 4.221, "c": 12.517, "beta": 116.62}, "sites": [["La", "4g", 0.1444, 0.2339, 0.4475], ["B", "4g", 0.1072, 0.2862, 0.7043], ["B", "4g", 0.2838, 0.2305, 0.2345], ["B", "4g", 0.4048, 0.2823, 0.8733], ["B", "4g", 0.4157, 0.2081, 0.087], ["O", "2e", 0, 0.8467, 0.25], ["O", "4g", 0.0295, 0.2412, 0.5792], ["O", "4g", 0.1418, 0.3788, 0.2355], ["O", "4g", 0.2755, 0.1185, 0.7644], ["O", "4g", 0.2889, 0.2734, 0.123], ["O", "4g", 0.3407, 0.3085, 0.9607], ["O", "4g", 0.4266, 0.3777, 0.3388], ["O", "4g", 0.4454, 0.1277, 0.5916]], "relaxed_in": "r²SCAN", "starting_structure": "a calculated one from the Materials Project"}, "ground_state": {"method": "r²SCAN", "program": "dft", "energy_above_hull_meV_per_atom": 10, "magnetic_order": "none"}, "notes_on_the_results": {"notes": ["Without the coupling, neither edge is a threefold level that lies clear of the other bands, so no split-off energy is given."]}, "run_times": {"this_property": ["r²SCAN+SOC single point with band energies (50 atoms, 24 k-points, with a search for the band edges over many further k-points): 36 s on 16 vCPUs (AMD EPYC)."]}}